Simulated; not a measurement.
{"formula": "Ti2GeH", "space_group": "I4/mcm", "property": "relaxed structure and formation energy", "method": {"name": "r²SCAN", "program": "dft", "known_error": "On compounds other than oxides and halides in our tests, it missed measured formation enthalpies by 0.06 eV per atom and volumes by 1.6% on average. Its competing phases and elements may have used any of our builds. Put on one zero, their energies agreed within 0.13 meV per atom in nine of ten, but about one magnetic run in fifty ended in another state."}, "notes": ["A learned potential took the relaxation's first steps, and DFT finished it. No distortion of lower symmetry was looked for, except any that an order of spins or orbitals brings, so the crystal may be unstable against one.", "The hull is built from a list of measured and predicted phases of these elements, in the same method. Most of those were relaxed by a learned potential and then loosely by DFT, which in a few left the potential's cell as it was.", "In our tests the cohesive energies of 22 transition metals missed by 0.4 eV per atom on average, and a compound carries its elements' errors in proportion.", "The states at the Fermi level are averaged over about 0.1 eV.", "The formation energy leaves out zero-point energy, which matters with so much hydrogen.", "The formation energy is relative to ω-Ti (lower in r²SCAN than its usual form), diamond Ge and H₂ molecules.", "Our list of phases has no other structure of this formula, so none was compared."], "values": {"formation_energy_eV_per_atom": -0.692, "energy_above_hull_meV_per_atom": 0, "cohesive_energy_eV_per_atom": 4.59, "band_gap_eV": 0.0, "states_at_fermi_level_per_eV_per_atom": 0.45, "unenhanced_sommerfeld_coefficient_mJ_per_K2_per_mol_of_atoms": 1.06, "density_g_per_cm3": 5.63, "volume_Å3_per_atom": 12.5, "magnetic_order": "none", "dimensions_of_bonding": 3, "is_polar": false, "nearest_neighbours_Å": {"Ti–H": 1.91, "Ge–Ge": 2.61}, "neighbours": {"Ti": "2 H at 1.91 Å (86° apart), 4 Ge at 2.67 Å and 11 Ti at 2.78 to 3.29 Å", "Ge": "2 Ge at 2.61 Å and 8 Ti at 2.67 Å", "H": "4 Ti at 1.91 Å [HTi₄ tetrahedron, angles 94 to 118°]"}, "lowest_mixture_of_other_formulas": [{"formula": "Ti5Ge3H", "space_group": "I4/mcm", "share_of_atoms": 0.75, "formation_energy_eV_per_atom": -0.724, "structure_is_by_analogy": true}, {"formula": "TiH2", "space_group": "I4/mmm", "share_of_atoms": 0.25, "formation_energy_eV_per_atom": -0.544, "structure_is_from": "the Materials Project"}], "energy_above_that_mixture_meV_per_atom": -13}, "structure": {"cell": {"a": 6.188, "c": 5.222}, "sites": [["Ti", "8h", 0.1587, 0.6587, 0], ["Ge", "4a", 0, 0, 0.25], ["H", "4b", 0, 0.5, 0.25]], "relaxed_in": "r²SCAN", "before_relaxation": {"source": "a calculated one, made by putting other elements into a structure from the Materials Project or the Crystallography Open Database and relaxing it with the learned potential PET-OMat", "space_group": "I4/mcm", "cell": {"a": 6.214, "c": 5.25}, "sites": [["Ti", "8h", 0.1573, 0.6573, 0], ["Ge", "4a", 0, 0, 0.25], ["H", "4b", 0, 0.5, 0.25]]}}, "notes_on_the_results": {"notes": ["No lower state came from starting with parallel or opposed spins."]}, "run_times": {"relaxation_and_ground_state": ["r²SCAN single point, 11 runs: from 3 s (8 atoms, 7×7×7 k-mesh, light settings) to 20 s (16 atoms, 180 k-points, spin-polarised, light settings) on 4 vCPUs, summing to 91 s.", "r²SCAN single point (16 atoms, 180 k-points, spin-polarised, light settings): 4 s on 16 vCPUs (AMD EPYC).", "r²SCAN relaxation, 2 runs (8 atoms): 7 s (360 k-points, 6 steps) and 26 s (864 k-points, 4 steps) on 4 vCPUs (Intel Xeon).", "r²SCAN single point with band energies (8 atoms, 8×8×8 k-mesh, bands at 216 k-points): 12 s on 4 vCPUs (AMD EPYC 9R45).", "Together these used 10 vCPU-minutes."]}}